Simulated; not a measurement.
{"material": "amorphous SiO₂/largely crystalline HfO₂ with an oxide layer of 75% W and 25% Ce", "family": "dipole layers between amorphous silica and largely crystalline hafnia", "design": {"dopant": "W", "codopant": "Ce", "share": 25}, "added_cations_1e14_per_cm2": {"Ce": 1.81, "W": 5.44}, "method": "Learned potentials made this structure. NEP89 quenched the two films, and PET-MAD relaxed them, and then, with every mass set to 25 u, melted the middle of the stack at 5000 K, held it at 3200 K for 4.5 ps, cooled it to 1400 K in 9 ps and then to 100 K, and relaxed it. r²SCAN at 500 eV (PAW, Γ point, dipole correction) then relaxed it for up to 12 steps, towards 0.12 eV/Å. Atoms tagged 0 stayed where the potentials put them, and those tagged 2 moved as one body. The undoped stacks' and crystalline oxides' values were calculated beforehand in the DFT code, with the same PAW files. A threshold shift is the vacuum step of a blank, which is the same stack with a layer of HfO₂, less this stack's.", "check_against_measurements": "This method missed its check: for six elements, differences between mean shifts were 0.32 V off, where 0.25 was allowed and predicting no change gives 0.44. That supports a large change's direction, and not its size. The other quantities are unchecked. No measured shift was compared for Ce. No measured shift was compared for W.", "limits": "There is no silicon channel, gate metal or fixed charge, and the layer was put at the interface by hand. The potentials have no explicit long-range electrostatics. PET-MAD's energies favour large dipoles more than r²SCAN's do, so it probably exaggerates differences between layers. The slab's free faces can set its gap. The melt's height is fixed by an assumed volume for each oxide, which the added thickness mostly repeats.", "note": "This is one small glass. Its step scatters from glass to glass by 0.6 to 1.2 V, depending on the layer, so only the mean of many is a prediction. A state's shares are as the DFT code divides it among the atoms, and another division would give other shares.", "zero_of_the_shifts": "The blank only adds HfO₂ to HfO₂, which should shift nothing, yet its vacuum step lies 0.26 ± 0.05 V from that of the stack with no layer, for an unknown cause. So the zero of these shifts is unsure by about that much, and those from the blank were mostly more negative than the measured ones.", "threshold_shift_of_all_cells_V": {"mean": -0.38, "standard_error": 0.066, "cells": 123, "mean_from_the_stack_with_no_layer": -0.108}, "r2SCAN": {"vacuum_step_hafnia_less_silica_eV": -0.352, "slab_gap_eV": 1.348, "highest_filled_state_shares": {"Si": 0.0, "O": 0.95, "Hf": 0.05, "W": 0.0, "Ce": 0.0}, "lowest_empty_state_shares": {"Si": 0.0, "O": 0.04, "Hf": 0.0, "W": 0.0, "Ce": 0.96}, "threshold_shift_V": -1.175, "largest_force_left_eV_per_angstrom": 0.79, "dopants": {"Ce": {"effective_coordination_number": 3.87, "oxygen_bond_angstrom": 2.139, "share_of_its_oxygens_on_Si": 0.22, "share_of_its_oxygens_on_Hf": 0.22}, "W": {"effective_coordination_number": 4.41, "oxygen_bond_angstrom": 1.828, "share_of_its_oxygens_on_Si": 0.23, "share_of_its_oxygens_on_Hf": 0.31}}, "Si_O_Si_bridges": 44, "oxygens_on_one_Si": 8, "O_O_bonds": 0}, "structure_from_the_learned_potentials": {"cell_angstrom": [10.5, 10.5, 31.0], "elements": "Si Si O O Si O Si O Si Si O O O O O O Si O O Si O O Si O O O O O Si O O O O Si O O Si Si O O Si O Si Si O O Si Si O O O O O O Si O O O O O O O Si O O Si O Si Si O O Si O O O Hf Hf O Hf Hf O Hf Hf O O O O O O Hf O O O O O O O O O Hf Hf O O O Hf Hf O O O Hf O O O O Hf O Hf O O Hf Hf O Hf Hf Hf Hf O O O O O Hf O Hf O O O O O Hf O O O Hf W O O O O O W O W O O O O O O O O O O W W O O Ce O W O Ce O O", "tags": "101011110001111000100001101100000001100111100011101010011100011000010001112212221112122122111221222121121112122221211122121121211122221121211122111111111111111111111111111111", "positions_angstrom": [[10.37, 5.055, 11.305], [3.743, 7.962, 6.446], [8.892, 8.53, 10.734], [6.683, 7.696, 8.341], [8.199, 4.858, 13.719], [1.169, 7.848, 9.765], [7.128, 2.344, 12.858], [2.734, 5.642, 9.501], [7.82, 4.75, 7.499], [2.595, 2.684, 7.776], [5.491, 1.182, 6.612], [2.636, 4.655, 13.933], [1.711, 7.246, 13.904], [3.011, 2.577, 12.459], [6.383, 9.749, 10.392], [7.615, 5.301, 9.018], [2.109, 6.927, 8.756], [10.08, 1.79, 8.612], [6.53, 7.108, 10.726], [6.416, 6.373, 9.226], [4.412, 10.348, 8.575], [3.906, 3.559, 8.095], [4.159, 0.345, 7.038], [7.204, 8.84, 12.706], [6.749, 0.864, 13.344], [9.396, 4.462, 7.336], [1.161, 9.6, 14.946], [4.498, 1.143, 10.892], [6.806, 7.455, 6.729], [1.114, 6.364, 7.624], [6.284, 1.548, 9.109], [2.072, 2.208, 9.212], [2.573, 7.153, 5.594], [4.028, 4.717, 9.216], [5.128, 5.672, 8.563], [0.151, 3.681, 10.467], [10.009, 7.72, 9.804], [6.64, 1.864, 7.544], [7.368, 5.939, 6.474], [1.277, 5.525, 11.945], [9.779, 1.381, 12.297], [9.33, 4.873, 12.54], [7.753, 10.131, 13.66], [9.496, 8.738, 6.801], [3.752, 9.564, 6.146], [1.523, 3.654, 7.102], [4.381, 2.627, 11.54], [0.54, 2.234, 9.826], [4.318, 3.925, 10.577], [0.493, 5.216, 5.406], [7.712, 3.325, 13.997], [6.892, 3.44, 7.266], [8.421, 2.167, 11.842], [9.544, 8.254, 8.362], [1.056, 6.641, 6.032], [9.826, 6.179, 10.277], [9.251, 0.074, 13.106], [0.249, 1.141, 11.016], [3.296, 7.754, 8.011], [2.926, 1.389, 6.885], [8.011, 1.134, 7.146], [7.604, 9.87, 15.214], [2.362, 6.027, 13.041], [10.473, 7.84, 5.849], [5.292, 7.533, 6.114], [9.605, 1.288, 7.118], [10.063, 10.273, 6.736], [5.387, 0.38, 9.769], [0.107, 3.94, 6.398], [7.954, 8.522, 6.259], [10.096, 2.412, 6.01], [7.287, 8.562, 11.052], [3.217, 2.225, 21.718], [8.504, 9.169, 21.765], [1.883, 3.996, 23.777], [8.603, 0.494, 25.159], [7.106, 2.425, 20.089], [4.602, 7.5, 23.583], [3.356, 0.497, 25.168], [6.017, 2.246, 24.058], [0.421, 3.941, 20.015], [1.589, 9.394, 20.105], [1.608, 5.584, 20.115], [9.854, 3.999, 23.572], [0.485, 2.264, 21.972], [9.853, 0.497, 23.576], [4.652, 2.25, 25.535], [5.766, 9.313, 21.922], [4.602, 0.5, 23.58], [0.77, 5.747, 24.058], [2.926, 3.913, 19.851], [8.343, 7.478, 19.917], [0.292, 0.619, 20.015], [9.851, 7.498, 23.573], [1.882, 7.498, 23.778], [5.706, 2.103, 21.63], [9.9, 2.249, 25.533], [7.46, 9.248, 25.582], [7.46, 5.742, 25.587], [7.115, 9.096, 20.257], [6.017, 9.247, 24.06], [5.275, 10.164, 19.518], [8.274, 4.03, 19.869], [2.21, 2.247, 25.594], [9.699, 7.485, 21.454], [9.463, 0.525, 21.523], [3.243, 5.943, 21.271], [2.211, 9.247, 25.593], [2.858, 0.578, 19.854], [3.355, 7.497, 25.17], [7.132, 0.496, 23.767], [4.602, 4.004, 23.583], [1.882, 0.497, 23.78], [3.511, 4.024, 16.717], [0.77, 2.246, 24.062], [8.438, 2.338, 21.725], [7.099, 5.757, 20.168], [5.752, 4.07, 19.918], [9.902, 9.243, 25.533], [8.606, 7.493, 25.159], [9.573, 4.011, 21.499], [7.459, 2.244, 25.581], [4.294, 0.434, 21.37], [4.45, 7.537, 21.511], [0.769, 9.246, 24.061], [1.71, 2.246, 20.302], [7.132, 3.997, 23.768], [0.956, 3.75, 15.529], [9.172, 0.864, 16.578], [3.156, 9.497, 16.54], [7.129, 7.494, 23.775], [3.355, 3.996, 25.169], [9.901, 5.744, 25.53], [8.605, 3.994, 25.157], [0.521, 5.69, 21.915], [0.485, 9.288, 21.896], [4.652, 5.747, 25.544], [7.694, 9.498, 18.157], [2.209, 5.747, 25.589], [4.364, 4.001, 21.348], [0.751, 7.452, 20.069], [8.476, 5.76, 21.709], [4.654, 9.249, 25.539], [6.015, 5.744, 24.066], [2.719, 8.609, 14.856], [3.812, 6.448, 12.482], [6.766, 7.262, 15.539], [5.372, 7.967, 17.591], [3.797, 9.26, 13.654], [0.287, 2.3, 13.273], [8.078, 6.508, 16.471], [2.528, 1.764, 15.012], [4.446, 9.313, 17.981], [7.144, 1.752, 18.062], [5.732, 5.7, 21.941], [7.447, 5.807, 17.982], [1.531, 2.335, 17.979], [5.747, 2.962, 12.333], [6.92, 5.732, 13.295], [3.193, 9.16, 21.551], [0.86, 9.417, 18.143], [8.79, 5.341, 15.172], [9.292, 7.664, 16.786], [7.429, 0.29, 17.023], [1.867, 3.922, 17.128], [5.562, 0.056, 16.847], [3.211, 8.471, 19.048], [5.43, 7.194, 13.709], [5.805, 7.425, 20.073], [1.89, 2.94, 13.946], [7.836, 0.507, 20.244], [0.748, 0.255, 16.793], [3.89, 7.214, 15.273], [1.433, 5.434, 17.988]]}, "structure_after_r2SCAN": {"cell_angstrom": [10.5, 10.5, 31.0], "elements": "Si Si O O Si O Si O Si Si O O O O O O Si O O Si O O Si O O O O O Si O O O O Si O O Si Si O O Si O Si Si O O Si Si O O O O O O Si O O O O O O O Si O O Si O Si Si O O Si O O O Hf Hf O Hf Hf O Hf Hf O O O O O O Hf O O O O O O O O O Hf Hf O O O Hf Hf O O O Hf O O O O Hf O Hf O O Hf Hf O Hf Hf Hf Hf O O O O O Hf O Hf O O O O O Hf O O O Hf W O O O O O W O W O O O O O O O O O O W W O O Ce O W O Ce O O", "tags": "101011110001111000100001101100000001100111100011101010011100011000010001112212221112122122111221222121121112122221211122121121211122221121211122111111111111111111111111111111", "positions_angstrom": [[10.503, 5.002, 11.272], [3.743, 7.962, 6.446], [8.885, 8.474, 10.701], [6.683, 7.696, 8.341], [8.375, 4.672, 13.656], [1.178, 7.866, 9.744], [7.27, 2.214, 12.814], [2.733, 5.636, 9.489], [7.82, 4.75, 7.499], [2.595, 2.684, 7.776], [5.491, 1.182, 6.612], [2.498, 4.48, 14.074], [1.872, 7.06, 13.915], [3.143, 2.656, 12.433], [6.396, 9.723, 10.372], [7.615, 5.301, 9.018], [2.109, 6.927, 8.756], [10.08, 1.79, 8.612], [6.512, 7.08, 10.719], [6.416, 6.373, 9.226], [4.412, 10.348, 8.575], [3.906, 3.559, 8.095], [4.159, 0.345, 7.038], [7.234, 8.726, 12.663], [6.885, 0.738, 13.315], [9.396, 4.462, 7.336], [1.423, 9.423, 15.034], [4.515, 1.123, 10.884], [6.806, 7.455, 6.729], [1.114, 6.364, 7.624], [6.284, 1.548, 9.109], [2.072, 2.208, 9.212], [2.573, 7.153, 5.594], [4.028, 4.717, 9.216], [5.128, 5.672, 8.563], [0.206, 3.648, 10.406], [10.026, 7.688, 9.796], [6.64, 1.864, 7.544], [7.368, 5.939, 6.474], [1.408, 5.467, 11.901], [9.943, 1.226, 12.323], [9.486, 4.711, 12.487], [7.866, 9.979, 13.574], [9.496, 8.738, 6.801], [3.752, 9.564, 6.146], [1.523, 3.654, 7.102], [4.482, 2.626, 11.525], [0.564, 2.189, 9.825], [4.423, 3.916, 10.54], [0.493, 5.216, 5.406], [7.844, 3.169, 13.979], [6.892, 3.44, 7.266], [8.594, 2.028, 11.848], [9.544, 8.254, 8.362], [1.056, 6.641, 6.032], [9.907, 6.145, 10.28], [9.367, -0.134, 13.017], [0.369, 1.071, 10.997], [3.296, 7.754, 8.011], [2.926, 1.389, 6.885], [8.011, 1.134, 7.146], [7.75, 9.617, 15.108], [2.468, 5.769, 13.092], [10.473, 7.84, 5.849], [5.292, 7.533, 6.114], [9.605, 1.288, 7.118], [10.063, 10.273, 6.736], [5.398, 0.367, 9.77], [0.107, 3.94, 6.398], [7.954, 8.522, 6.259], [10.096, 2.412, 6.01], [7.286, 8.518, 11.02], [3.611, 1.681, 21.472], [8.882, 8.562, 21.627], [2.266, 3.359, 23.616], [8.986, -0.142, 24.998], [7.489, 1.822, 20.008], [4.984, 6.863, 23.423], [3.739, -0.14, 25.008], [6.4, 1.609, 23.898], [0.861, 3.337, 19.831], [1.984, 8.725, 20.022], [1.998, 5.017, 19.945], [10.237, 3.362, 23.412], [0.871, 1.6, 21.781], [10.236, -0.139, 23.416], [5.035, 1.613, 25.374], [6.144, 8.669, 21.773], [4.985, -0.136, 23.42], [1.153, 5.11, 23.898], [3.335, 3.245, 19.408], [8.729, 6.883, 19.766], [0.659, -0.006, 19.77], [10.234, 6.861, 23.413], [2.265, 6.862, 23.618], [6.099, 1.506, 21.542], [10.283, 1.612, 25.372], [7.843, 8.611, 25.422], [7.842, 5.106, 25.427], [7.499, 8.501, 20.127], [6.4, 8.61, 23.9], [5.645, 9.587, 19.471], [8.669, 3.416, 19.716], [2.592, 1.61, 25.433], [10.049, 6.86, 21.318], [9.861, -0.086, 21.366], [3.656, 5.238, 21.058], [2.594, 8.61, 25.432], [3.235, -0.117, 19.745], [3.738, 6.86, 25.01], [7.515, -0.14, 23.606], [4.985, 3.367, 23.422], [2.265, -0.14, 23.62], [4.227, 3.326, 16.682], [1.152, 1.61, 23.902], [8.844, 1.728, 21.595], [7.493, 5.154, 19.999], [6.134, 3.456, 19.766], [10.284, 8.606, 25.372], [8.989, 6.856, 24.999], [9.982, 3.398, 21.333], [7.842, 1.607, 25.421], [4.677, -0.202, 21.262], [4.818, 6.922, 21.333], [1.151, 8.609, 23.901], [2.088, 1.585, 20.108], [7.515, 3.36, 23.608], [1.591, 3.034, 15.851], [9.394, 0.362, 16.628], [3.388, 9.027, 16.636], [7.512, 6.858, 23.614], [3.738, 3.36, 25.009], [10.284, 5.107, 25.369], [8.988, 3.357, 24.997], [0.906, 5.053, 21.758], [0.852, 8.688, 21.739], [5.035, 5.111, 25.384], [7.93, 8.941, 18.013], [2.592, 5.11, 25.429], [4.789, 3.396, 21.198], [1.107, 6.812, 19.956], [8.857, 5.139, 21.55], [5.037, 8.612, 25.378], [6.398, 5.108, 23.905], [2.883, 8.346, 14.87], [3.958, 6.115, 12.574], [7.1, 7.001, 15.476], [5.631, 7.433, 17.459], [3.998, 8.984, 13.692], [0.448, 2.011, 13.389], [8.389, 6.202, 16.402], [3.051, 1.308, 14.637], [4.719, 8.745, 17.962], [7.336, 1.258, 18.006], [6.11, 5.072, 21.772], [7.774, 5.31, 17.83], [2.081, 1.577, 17.939], [5.934, 2.856, 12.212], [7.111, 5.563, 13.23], [3.572, 8.547, 21.516], [1.257, 8.66, 18.094], [9.094, 5.118, 15.056], [9.632, 7.312, 16.77], [7.621, -0.189, 16.967], [2.695, 3.297, 17.408], [5.773, -0.47, 16.826], [3.648, 7.741, 19.118], [5.584, 6.941, 13.753], [6.2, 6.818, 19.926], [2.098, 2.613, 14.059], [8.261, -0.092, 20.083], [0.902, -0.252, 17.078], [4.096, 6.916, 15.242], [2.161, 4.969, 17.867]]}, "run_times": ["melt and quench of 2 cells with the learned potential PET-MAD, 64 runs (174 atoms): 2,205 to 5,605 s each on 4 vCPUs (AMD EPYC, Intel Xeon).", "r²SCAN relaxation, 128 runs (174 atoms): 479 to 16,549 s each on 16 vCPUs (AMD EPYC, Intel Xeon).", "HSE06 single point, 4 runs (174 atoms): 662 to 1,140 s each on 16 vCPUs (AMD EPYC, Intel Xeon)."]}